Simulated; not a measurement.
{"formula": "Mg4AuBi", "space_group": "Pmc2_1", "property": "Mössbauer parameters", "of": {"nucleus": "197Au"}, "method": {"name": "r²SCAN", "program": "dft", "known_error": "Those of linear gold(I) were 11 to 38% too small, and those of square-planar gold(III) up to 1.9 mm/s off, most of all where the measured one is near zero."}, "notes": ["Spin–orbit coupling is left out, which can move the gradients at and beside Au and Bi. In our tests it moved some heavy elements' by next to nothing, and Bi's in Bi₂Se₃ by over half.", "The line was fitted to shifts from −1.47 to +2.45 mm/s, so one outside that range may be further off."], "caution": "The crystal's structure or ground state is in some doubt; see the notes after the results.", "values": {"sites": {"Au": {"isomer_shift_mm_per_s": null, "quadrupole_splitting_mm_per_s": -1.7, "Vzz_1e21_V_per_m2": -15.1, "asymmetry": 0.62, "Vzz_axis": "along b"}}}, "structure": {"cell": {"a": 4.295, "b": 8.856, "c": 7.098}, "sites": [["Mg", "2a", 0, 0.1252, 0], ["Mg", "2a", 0, 0.3256, 0.4149], ["Mg", "2b", 0.5, 0.2192, 0.7066], ["Mg", "2b", 0.5, 0.4352, 0.0783], ["Au", "2a", 0, 0.3906, 0.7927], ["Bi", "2b", 0.5, 0.1093, 0.3038]], "relaxed_in": "r²SCAN", "starting_structure": "a calculated one, made by putting other elements into a structure from the Materials Project or the Crystallography Open Database and relaxing it with the learned potential PET-OMat"}, "ground_state": {"method": "r²SCAN", "program": "dft", "energy_above_hull_meV_per_atom": 48, "magnetic_order": "none"}, "notes_on_the_results": {"notes": ["The parameters are for atoms at rest. Velocities are for the γ ray of 77.3 keV. The splitting has the sign of eQVzz, for the ground level's tabulated quadrupole moment Q of +547 mb (Stone, IAEA, INDC(NDS)-0833, 2021).", "At Au the isomer shift comes out as +5.57 mm/s.", "By Löwdin's projections in the DFT code, Au's d orbitals hold 9.82 electrons, and dxy + dx²−y² − (dxz + dyz)/2 − dz² is +0.01, with z along the axis of Vzz. These counts move charge from anions to cations, so they compare only between sites with like neighbours, and to about 0.03 electron. A positive imbalance makes Vzz more positive, but uneven p orbitals, which aren't counted, often outweigh it.", "The isomer shift is against a source in Pt, from the density at the nucleus by a straight line that is fitted to the measured shifts of 12 sites. It misses those by nearly a fifth of their range, so the shift isn't given as a value.", "The remaining notes are on the crystal's structure and ground state.", "Another structure of this formula, one from Alexandria in space group P4/mmm, lies 28 meV per atom below the crystal."]}, "run_times": {"this_property": ["r²SCAN single point with electric field gradients (12 atoms, 720 k-points): 2.6 min on 4 vCPUs (Intel Xeon).", "r²SCAN single point with electric field gradients on a coarser k-mesh as a check (12 atoms, 320 k-points): 42 s on 4 vCPUs (Intel Xeon).", "r²SCAN single point (12 atoms, 320 k-points): 67 s on 4 vCPUs (AMD EPYC).", "Together these used 18 vCPU-minutes."]}}